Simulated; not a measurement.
{"formula": "V3C2As", "space_group": "P6_3/mmc", "property": "plasma frequency and Fermi velocity", "method": {"name": "r²SCAN", "program": "The DFT code and BoltzTraP2 26.3.1", "known_error": "In our tests on 28 metals, its plasma frequencies missed the measured ones by 13% in the median and were mostly too high, most of all in the magnets Fe and FeSn, at 1.7 and 2.6 times the measured."}, "notes": ["BoltzTraP2 interpolated the bands from 364 irreducible k-points. The sums over the Fermi surface are at 300 K, without spin–orbit coupling. The plasma frequency is Drude's, unscreened. All electrons are taken to have one mean free path λ, which isn't calculated. Correlations that make electrons heavier are left out.", "These are the figures of the magnetic order that is given, and can change much with that order."], "caution": "The crystal's structure or ground state is in some doubt; see the notes after the results.", "values": {"plasma_frequency_eV": 4.39, "rms_fermi_velocity_1e5_m_per_s": 3.49, "resistivity_times_mean_free_path_1e-16_ohm_m2": 9.93, "lowest_plasma_frequency_eV": 4.13, "highest_plasma_frequency_eV": 4.52, "resistivity_times_mean_free_path_along_best_axis_1e-16_ohm_m2": 8.91, "resistivity_times_mean_free_path_along_worst_axis_1e-16_ohm_m2": 12.8, "spin_polarisation_of_current_percent": 5}, "structure": {"cell": {"a": 3.042, "c": 16.199}, "sites": [["V", "2a", 0, 0, 0], ["V", "4f", "1/3", "2/3", 0.1355], ["C", "4f", "1/3", "2/3", 0.5743], ["As", "2b", 0, 0, 0.25]], "relaxed_in": "r²SCAN", "starting_structure": "a calculated one from the Open Quantum Materials Database"}, "ground_state": {"method": "r²SCAN", "program": "dft", "energy_above_hull_meV_per_atom": 62, "magnetic_order": "ferromagnetic", "kind_of_order_is_decided_in_this_method": false}, "notes_on_the_results": {"notes": ["The plasma frequency is 4.52 eV in the ab plane and 4.13 along c, with a root mean square of 4.39.", "The resistivity times λ is 8.91 × 10⁻¹⁶ Ω m² in the ab plane and 12.8 along c, with a harmonic mean of 9.93.", "The mean plasma frequency is 3.18 eV for the majority spin and 3.03 eV for the minority spin, which add in squares. In these sums the two spins have 0.37 and 0.29 states per eV and atom, with root-mean-square velocities of 3.37 and 3.65 × 10⁵ m/s. With one relaxation time, the current's spin polarisation is 5%, in favour of the majority spin.", "The remaining notes are on the crystal's structure and ground state.", "The magnetic order is undecided, since the lowest states are too close to rank with confidence. DFT often gives a metal weak moments that the real one lacks, so this one's may not be real."]}, "run_times": {"this_property": ["r²SCAN single point with band energies, 5 runs (12 atoms, 768 k-points, spin-polarised): from 14 s (bands at 54 k-points) to 31 s (bands at 320 k-points) on 16 vCPUs (AMD EPYC), summing to 1.8 min.", "BoltzTraP2, band interpolation and Boltzmann transport, 3 runs (12 atoms): from 7 s (18 bands, 54 irreducible k-points) to 9 s (19 bands, 364 irreducible k-points) on 4 vCPUs (AMD EPYC), summing to 25 s.", "Together these used 31 vCPU-minutes."]}}